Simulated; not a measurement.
{"subject": "Diffusion of one Rh adatom on diamond(111), with one H on each top C atom", "series": ["Adatoms on diamond(111), with one H on each top C atom, in which the adatom changes"], "substrate": "The cell has C₉₆H₃₂ and one adatom, in 10.06 × 10.06 Å at 120°, and is 22.3 Å high. The slab was cut from the bulk crystal, with 3 bilayers and an H-capped back. The lowest bilayer and its H are held. Its lattice constants are r²SCAN+rVV10's. The clean slab was relaxed in each semilocal method, also from one random shake, which found nothing lower by over 0.02 eV.", "method": {"r²SCAN+rVV10": "Plane-wave PAW in the DFT code, with a cutoff of 510 eV (the middle of a smooth one), 2 × 2 k-points centred on Γ, Gaussian smearing of 0.01 eV extrapolated to zero, and a dipole correction. Spin is collinear, with a free moment. Each site and saddle is converged to 0.03 eV/Å on DFT's own forces, and each saddle's DFT curvature along its path is negative or nearly zero, unless a doubt says otherwise. Forces had an SCF tolerance of 1e-6 eV an atom, which is looser than the default. Each energy had the default, and the program's search for lower electronic states.", "rev-vdW-DF2": "Converged in the same way in the same cell, with a cutoff of 510 eV. Its points began at r²SCAN+rVV10's, and it had no search of its own for other sites or paths.", "PBEsol": "Converged in the same way in the same cell, with a cutoff of 510 eV. Its points began at r²SCAN+rVV10's, and it had no search of its own for other sites or paths.", "HSE06+D3(BJ)": "Single points on r²SCAN+rVV10's structures, at 510 eV, with the search for lower electronic states. D3 has its published weights, under which its coefficients can jump along a path, so the barriers are HSE06's without it. Only each route's highest saddle was repeated.", "search": "The learned potential PET-MAD-S v1.6.0 and then PET-OMat-S v1.0.0, corrected to this case's 68 r²SCAN+rVV10 points, proposed the structures. From 6 unlike places it found 3 sites and traced 7 paths between sites. Exchange with the surface's atoms isn't covered. Every energy here is DFT's, but which sites a saddle joins, and the stability of each point in other directions, rest on that corrected potential. Two uncorrected potentials also relaxed starts on and between the surface's caps, and gave no new low site. Further rounds let routes stop at minima beneath the surface that lie above the lowest site, but DFT converged no lower route, so the sites and routes are the earlier rounds'.", "left_out": "The energies have no zero-point or thermal part, and no spin–orbit coupling. The cell is neutral, and the surface has no defects but those named."}, "known_errors": ["Against 87 measured barriers on flat faces, mostly of metals, r²SCAN+rVV10's median error is 26% (0.08 eV), more often too high than too low, which misses our mark of 20%. Between cases that share an adatom or a substrate and differ by over 0.1 eV, it has the right order in 169 of 186 pairs, with a mean error of 47% of the mean difference. The measurements have errors too, and those of different laboratories sometimes differ severalfold. Only 9 of them aren't on metals (Ge(001), Si(001), TiO2(110), graphene), and there the median error is 31% (0.09 eV), or 26% in PBEsol.", "Against 26 measured adsorption energies of metal atoms, nearly all on metals, r²SCAN+rVV10's median error is 26% (0.53 eV; always guessing the measured median gives 15%), and it binds too strongly in 21. That misses our mark of 10%.", "A harder search from other starts, begun on another potential, was made for 19 random cases of this sort (4 slower ones, on the less symmetric faces above all, had not ended, and may do worse). It changed 1 of 18 barriers by over 0.03 eV (+0.12 eV), and 3 more had a value in only one of the searches. Rearranged structures are only met by chance, and it met one over 0.1 eV below the usual search's lowest in 4 of those cases. In one its lowest site was 0.1 eV (3%) lower.", "Thicker or wider slabs of this sort weren't tried with an adatom."], "meanings": "An adsorption energy is from the clean slab and the free atom, and is negative where the atom binds. A barrier for hopping is the highest saddle on the lowest route that was found from the adatom's lowest site to a copy of it, less that site's energy. A structure counts as rearranged, and not as a site, if an atom of the slab has left its place, or if the adatom lies over 2 Å below where it would touch the slab from above (by covalent radii). Hydrogen isn't counted in that height, and at a site the hydrogens may have turned, and one may have left its atom, by up to 4.2 Å.", "doubts": ["Some of these results are doubtful; see the notes after them."], "energies_eV": {"barrier for hopping, in the easiest direction": {"r²SCAN+rVV10": 1.3, "rev-vdW-DF2": 1.154, "PBEsol": 1.087, "HSE06": 1.095}, "adsorption energy": {"r²SCAN+rVV10": -1.543, "rev-vdW-DF2": -1.761, "PBEsol": -2.097, "HSE06+D3(BJ)": -1.192}}, "agreement_between_methods": ["The barrier for hopping spans 0.213 eV among these 4 methods, or 18% of their mean size.", "The adsorption energy spans 0.905 eV among these 4 methods, or 55% of their mean size.", "They agree on the sign of each energy that more than one of them gives."], "rates_per_second": {"about": "At 25, 100, 250 and 400 °C, for crossing one copy of that saddle from the site that its barrier counts from, by transition-state theory with no tunnelling or recrossing. The prefactors haven't been checked against measurements, and an error of 0.1 eV in a barrier changes a rate 49-fold at 25 °C and 5.6-fold at 400 °C.", "hopping, in the easiest direction": {"prefactor": "6.2e12, 7.8e12, 1.1e13, 1.4e13 (assumed to be kT/h, so these rates may be tenfold off or more)", "r²SCAN+rVV10": "6.6e-10, 2.2e-5, 3.3e0, 2.6e3", "rev-vdW-DF2": "1.9e-7, 2.0e-3, 8.3e1, 3.2e4", "PBEsol": "2.6e-6, 1.6e-2, 3.7e2, 1.0e5", "HSE06": "1.9e-6, 1.3e-2, 3.1e2, 8.9e4", "fastest_over_slowest": "4.0e3, 7.5e2, 1.1e2, 39"}}, "routes_in_r²SCAN+rVV10": {"barrier for hopping, in the easiest direction": "Routes of this height span the whole plane. On the corrected potential one of them has 4 moves, of 0.9, 0.7, 0.9 and 0.5 Å, and advances by (-1.3, 2.2) Å."}, "sites_and_saddles_in_r²SCAN+rVV10": {"lowest site": {"nearest_neighbours_A": "1 H at 1.55, 1 C at 2.03", "height_over_the_clean_slab's_outermost_atom_A": 0.85, "most_displaced_atom_of_the_slab": "H, by 1.74 Å, with its neighbours 1 Rh at 1.55 Å", "adatom's_Bader_charge_e": 0.23, "adatom's_Hirshfeld_moment_muB": 0.9, "cell's_moment_muB": 1.0, "highest_filled_and_lowest_empty_level_at_the_sampled_k_points_from_the_vacuum_eV": {"r²SCAN+rVV10": [-4.26, -3.27], "HSE06+D3(BJ)": [-4.64, -2.48]}, "atoms_around_the_adatom_A": "Rh 0.00 0.00 0.00; H -0.74 -1.20 0.65; C -0.29 -0.44 -1.96; H 0.97 1.76 -0.83; H 2.23 -0.46 -0.85; H -1.56 1.74 -0.84; C 0.96 0.27 -2.45; C 0.96 1.73 -1.96; C -1.55 0.27 -2.44; H 0.97 -2.63 -0.84; H -2.81 -0.45 -0.85; C 2.22 -0.45 -1.96; C -1.56 1.73 -1.96; C -0.29 -1.90 -2.42; H -1.56 -2.63 -0.84; C 0.97 -2.63 -1.95; C -2.81 -0.45 -1.95; C -0.30 2.46 -2.44; C -1.55 -2.63 -1.95; C 2.22 -1.91 -2.44; H 3.48 1.73 -0.85; H -0.29 3.91 -0.85; C 2.22 2.46 -2.44; C 0.97 0.28 -4.00; C -2.81 -1.90 -2.44"}, "saddle of the hop": {"energy_over_the_lowest_site_eV": 1.3, "nearest_neighbours_A": "1 H at 1.57, 1 H at 2.12, 1 H at 2.19, 1 C at 2.25", "height_over_the_clean_slab's_outermost_atom_A": 1.03, "most_displaced_atom_of_the_slab": "H, by 0.64 Å", "adatom's_Bader_charge_e": 0.03, "adatom's_Hirshfeld_moment_muB": 0.89, "cell's_moment_muB": 1.0, "highest_filled_and_lowest_empty_level_at_the_sampled_k_points_from_the_vacuum_eV": {"r²SCAN+rVV10": [-3.37, -2.56], "HSE06+D3(BJ)": [-4.02, -1.78]}, "adatom's_rough_share_of_the_motion_along_the_path": 0.21, "atoms_around_the_adatom_A": "Rh 0.00 0.00 0.00; H -1.12 -0.77 -0.79; H 1.83 -0.36 -1.01; H 0.54 1.86 -1.03; C -0.70 -0.33 -2.11; C 0.55 0.39 -2.62; H 0.55 -2.50 -1.03; C 1.81 -0.34 -2.14; H -1.95 1.84 -1.02; C 0.56 1.85 -2.15; C -0.70 -1.79 -2.62; C -1.96 0.39 -2.60; C 0.55 -2.52 -2.13; H -1.96 -2.53 -1.03; H -3.23 -0.34 -1.03; C -1.96 1.85 -2.13; C 1.81 -1.79 -2.62; H 3.06 1.85 -1.03; C -0.71 2.57 -2.62; C -1.96 -2.52 -2.14; C -3.22 -0.34 -2.13; C 3.07 0.39 -2.62; H 3.07 -2.51 -1.03; C 1.81 2.57 -2.63; C 3.07 1.84 -2.13"}, "other site 1": {"energy_over_the_lowest_site_eV": 0.95, "nearest_neighbours_A": "2 H at 1.89, 1 H at 2.15, 2 C at 2.76", "height_over_the_clean_slab's_outermost_atom_A": 1.3, "most_displaced_atom_of_the_slab": "H, by 0.08 Å", "adatom's_Bader_charge_e": -0.03, "adatom's_Hirshfeld_moment_muB": 0.94, "cell's_moment_muB": 1.0, "highest_filled_and_lowest_empty_level_at_the_sampled_k_points_from_the_vacuum_eV": {"r²SCAN+rVV10": [-3.44, -2.42]}, "atoms_around_the_adatom_A": "Rh 0.00 0.00 0.00; H 1.33 0.45 -1.28; H -1.33 0.44 -1.27; H 0.00 -1.73 -1.28; C 1.26 0.42 -2.42; C -1.26 0.42 -2.42; H 0.00 2.58 -1.30; C 0.00 -1.76 -2.41; C 0.00 1.15 -2.89; C 1.26 -1.03 -2.89; C -1.26 -1.03 -2.89; H 2.51 -1.75 -1.30; H -2.51 -1.75 -1.30; C 0.00 2.60 -2.40; H 2.51 2.60 -1.30; H -2.51 2.60 -1.30; C 2.51 -1.76 -2.41; C -2.52 -1.76 -2.41; C 2.52 1.15 -2.89; C -2.52 1.15 -2.89; H 3.77 0.42 -1.30; H -3.77 0.42 -1.30"}}, "clean_surface": {"band_edges_on_a_Γ_centred_3x3_mesh_from_the_vacuum_eV": {"r²SCAN+rVV10": [-3.81, -0.71], "HSE06+D3(BJ)": [-4.24, -0.72]}, "the_same_at_the_k_points_of_the_adatom's_runs,_which_can_miss_the_edges": {"r²SCAN+rVV10": [-3.81, -0.7], "HSE06+D3(BJ)": [-4.24, -0.72]}}, "free_atom": {"moment_muB": {"r²SCAN+rVV10": 3.0, "rev-vdW-DF2": 3.0, "PBEsol": 3.0, "HSE06+D3(BJ)": 3.0}}, "notes_on_the_results": {"doubts": ["At the lowest site one C–H bond has gone from 1.10 to 2.75 Å, with that H 1.55 Å from the adatom. So the adsorption energy includes a partial or whole reaction with the surface, and a hop may break and remake such bonds. Routes on which the atom carries that H away weren't counted, and may be far easier."]}, "run_times": ["r²SCAN+rVV10 relaxation of a clean slab (128 atoms): 45 s on 16 vCPUs (AMD EPYC).", "search for sites and paths on the learned potential PET-MAD-S v1.6.0 (129 atoms): 156 s on 16 vCPUs (Intel Xeon).", "r²SCAN+rVV10 single points that steer the search in the DFT code, 7 runs (129 atoms): 86 to 315 s each on 16 vCPUs (AMD EPYC, Intel Xeon).", "search for sites and paths on the learned potential PET-OMat-S v1.0.0, corrected to the DFT points so far, 8 runs (129 atoms): 222 to 893 s each on 16 vCPUs (AMD EPYC, Intel Xeon).", "r²SCAN+rVV10 points that settle a minimum, and its search for lower states, in the DFT code, 3 runs (129 atoms): 127 to 932 s each on 16 vCPUs (AMD EPYC, Intel Xeon).", "r²SCAN+rVV10 points that settle a saddle, and its search for lower states, in the DFT code, 4 runs (129 atoms): 451 to 3,342 s each on 16 vCPUs (AMD EPYC, Intel Xeon).", "search for sites between the caps, on the learned potential PET-MAD-S v1.6.0 (129 atoms): 140 s on 16 vCPUs (AMD EPYC).", "search for sites between the caps, on the learned potential PET-OMat-S v1.0.0 (129 atoms): 163 s on 16 vCPUs (AMD EPYC).", "r²SCAN+rVV10 single point of a clean slab, with the search for lower states, in the DFT code (128 atoms): 45 s on 16 vCPUs (AMD EPYC).", "r²SCAN+rVV10 states of a free atom in the DFT code (1 atoms): 51 s on 8 vCPUs (AMD EPYC).", "r²SCAN+rVV10 single point of a clean slab, for its band edges, in the DFT code (128 atoms): 9 s on one H200.", "rev-vdW-DF2 relaxation of a clean slab, 2 runs (128 atoms): 20 to 63 s each on 16 vCPUs (AMD EPYC).", "rev-vdW-DF2 single point of a clean slab, with the search for lower states, in the DFT code (128 atoms): 54 s on 16 vCPUs (AMD EPYC).", "rev-vdW-DF2 states of a free atom in the DFT code (1 atoms): 38 s on 8 vCPUs (AMD EPYC).", "rev-vdW-DF2 points that settle a minimum, and its search for lower states, in the DFT code (129 atoms): 194 s on 16 vCPUs (AMD EPYC).", "rev-vdW-DF2 points that settle a saddle, and its search for lower states, in the DFT code (129 atoms): 212 s on 16 vCPUs (Intel Xeon 6975P-C).", "PBEsol relaxation of a clean slab, 2 runs (128 atoms): 10 to 36 s each on 16 vCPUs (AMD EPYC).", "PBEsol single point of a clean slab, with the search for lower states, in the DFT code (128 atoms): 37 s on 16 vCPUs (AMD EPYC).", "PBEsol states of a free atom in the DFT code (1 atoms): 18 s on 8 vCPUs (AMD EPYC).", "PBEsol points that settle a minimum, and its search for lower states, in the DFT code (129 atoms): 152 s on 16 vCPUs (AMD EPYC).", "PBEsol points that settle a saddle, and its search for lower states, in the DFT code (129 atoms): 112 s on 16 vCPUs (AMD EPYC).", "HSE06+D3(BJ) single point of a clean slab, with the search for lower states, in the DFT code (128 atoms): 29 s on one H200.", "HSE06+D3(BJ) states of a free atom in the DFT code (1 atoms): 57 s on 8 vCPUs (AMD EPYC).", "HSE06+D3(BJ) single point of a clean slab, for its band edges, in the DFT code (128 atoms): 12 s on one H200.", "HSE06+D3(BJ) single points, with the search for lower states, in the DFT code (129 atoms): 2,242 s on 32 vCPUs (AMD EPYC 9755)."]}